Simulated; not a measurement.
{"material": "amorphous SiO₂/largely crystalline HfO₂ with an oxide layer of 50% Hg and 50% Mo", "family": "dipole layers between amorphous silica and largely crystalline hafnia", "design": {"dopant": "Mo", "codopant": "Hg", "share": 50}, "added_cations_1e14_per_cm2": {"Hg": 3.63, "Mo": 3.63}, "method": "Learned potentials made this structure. NEP89 quenched the two films, and PET-MAD relaxed them, and then, with every mass set to 25 u, melted the middle of the stack at 5000 K, held it at 3200 K for 4.5 ps, cooled it to 1400 K in 9 ps and then to 100 K, and relaxed it. r²SCAN at 500 eV (PAW, Γ point, dipole correction) then relaxed it for up to 12 steps, towards 0.12 eV/Å. Atoms tagged 0 stayed where the potentials put them, and those tagged 2 moved as one body. The undoped stacks' and crystalline oxides' values were calculated beforehand in the DFT code, with the same PAW files. A threshold shift is the vacuum step of a blank, which is the same stack with a layer of HfO₂, less this stack's.", "check_against_measurements": "This method missed its check: for six elements, differences between mean shifts were 0.32 V off, where 0.25 was allowed and predicting no change gives 0.44. That supports a large change's direction, and not its size. The other quantities are unchecked. No measured shift was compared for Hg. No measured shift was compared for Mo.", "limits": "There is no silicon channel, gate metal or fixed charge, and the layer was put at the interface by hand. The potentials have no explicit long-range electrostatics. PET-MAD's energies favour large dipoles more than r²SCAN's do, so it probably exaggerates differences between layers. The slab's free faces can set its gap. The melt's height is fixed by an assumed volume for each oxide, which the added thickness mostly repeats.", "note": "This is one small glass. Its step scatters from glass to glass by 0.6 to 1.2 V, depending on the layer, so only the mean of many is a prediction. A state's shares are as the DFT code divides it among the atoms, and another division would give other shares.", "zero_of_the_shifts": "The blank only adds HfO₂ to HfO₂, which should shift nothing, yet its vacuum step lies 0.26 ± 0.05 V from that of the stack with no layer, for an unknown cause. So the zero of these shifts is unsure by about that much, and those from the blank were mostly more negative than the measured ones.", "threshold_shift_of_all_cells_V": {"mean": -0.669, "standard_error": 0.073, "cells": 98, "mean_from_the_stack_with_no_layer": -0.416}, "r2SCAN": {"vacuum_step_hafnia_less_silica_eV": -0.452, "slab_gap_eV": 1.157, "highest_filled_state_shares": {"Si": 0.0, "O": 0.95, "Hf": 0.05, "Mo": 0.01, "Hg": 0.0}, "lowest_empty_state_shares": {"Si": 0.03, "O": 0.42, "Hf": 0.0, "Mo": 0.0, "Hg": 0.54}, "threshold_shift_V": -1.057, "largest_force_left_eV_per_angstrom": 0.652, "dopants": {"Hg": {"effective_coordination_number": 2.46, "oxygen_bond_angstrom": 2.052, "share_of_its_oxygens_on_Si": 0.89, "share_of_its_oxygens_on_Hf": 0.11}, "Mo": {"effective_coordination_number": 4.52, "oxygen_bond_angstrom": 1.817, "share_of_its_oxygens_on_Si": 0.11, "share_of_its_oxygens_on_Hf": 0.56}}, "Si_O_Si_bridges": 41, "oxygens_on_one_Si": 14, "O_O_bonds": 0}, "structure_from_the_learned_potentials": {"cell_angstrom": [10.5, 10.5, 30.0], "elements": "Si O O O O O O Si O Si O O Si O Si Si O O O O O O O Si O Si Si Si O Si O O Si O Si O O O Si Si O O O O O O Si Si O O O O O O Si Si O O O O O Si Si O O O O Si O Si O Si O Hf Hf O Hf Hf Hf O O Hf Hf O O Hf Hf O Hf O O O O O O O Hf O Hf Hf O O O Hf O O O O O O Hf O O Hf O O O Hf O O O Hf O O O Hf O Hf O O O O O O O Hf Hf O Hf Hf O O O O O O O Mo Hg O O O O O Hg O O O Mo O Mo Hg Mo O Hg O O O", "tags": "000101010101000101100110101010011100000101101001111000110010110010111110122221212221221211212122211112212211221111111222222112211121212112212111111111111111111111111111", "positions_angstrom": [[4.192, 7.309, 6.324], [10.113, 2.678, 7.0], [5.676, 0.878, 5.202], [2.805, 7.441, 10.503], [7.445, 2.252, 6.708], [4.706, 8.058, 12.419], [2.158, 2.069, 6.478], [7.193, 9.188, 10.084], [2.629, 6.923, 6.096], [3.775, 3.425, 15.745], [1.363, 6.406, 8.425], [0.425, 8.288, 10.296], [7.486, 5.762, 8.658], [6.693, 7.176, 8.545], [5.198, 10.013, 6.021], [8.334, 1.39, 10.505], [8.448, 8.192, 6.458], [7.605, 5.081, 10.063], [9.496, 9.059, 12.483], [10.499, 6.681, 6.057], [5.989, 3.708, 5.334], [3.808, 3.277, 10.033], [6.095, 9.914, 14.393], [3.377, 1.341, 7.274], [1.252, 10.254, 11.979], [1.363, 6.176, 6.797], [0.68, 1.285, 12.018], [5.959, 2.256, 6.084], [8.999, 4.575, 18.902], [1.162, 3.162, 7.16], [6.44, 9.789, 7.042], [9.379, 6.446, 12.532], [1.344, 6.971, 9.943], [9.723, 1.304, 11.303], [8.837, 1.728, 7.305], [5.156, 6.067, 5.965], [8.263, 9.516, 8.86], [6.666, 4.734, 7.704], [5.213, 7.354, 9.162], [0.482, 6.184, 12.438], [4.788, 8.552, 5.418], [3.468, 5.797, 12.601], [4.942, 6.321, 10.379], [4.737, 2.256, 7.184], [7.339, 0.131, 10.817], [1.644, 3.34, 8.716], [6.424, 5.077, 6.11], [9.26, 4.782, 17.268], [9.122, 3.363, 16.501], [3.472, 3.8, 14.192], [1.105, 5.08, 13.438], [8.926, 6.031, 7.975], [8.643, 1.626, 8.912], [3.774, 10.405, 6.69], [2.686, 5.216, 13.913], [8.422, 7.834, 12.458], [4.245, 7.67, 7.922], [7.83, 5.786, 5.61], [5.608, 8.866, 9.798], [1.404, 4.589, 6.474], [1.176, 7.646, 12.71], [0.484, 8.866, 11.857], [8.938, 6.659, 6.464], [8.978, 0.225, 6.692], [0.716, 1.873, 13.491], [2.813, 1.052, 8.772], [0.823, 5.757, 10.899], [2.508, 2.397, 9.714], [1.712, 2.081, 11.058], [3.944, 6.937, 11.565], [7.781, 7.964, 10.964], [8.029, 9.513, 7.25], [7.656, 1.72, 21.098], [9.473, 1.572, 24.371], [4.225, 9.406, 23.27], [0.726, 7.966, 24.795], [5.974, 1.57, 24.372], [2.174, 5.602, 17.213], [9.473, 6.822, 24.37], [9.091, 1.791, 19.043], [2.475, 8.289, 22.978], [7.723, 9.408, 23.274], [2.475, 6.818, 24.367], [7.737, 4.398, 21.115], [0.721, 5.526, 24.737], [0.724, 4.155, 23.269], [2.375, 5.669, 20.622], [7.719, 5.528, 24.744], [2.464, 0.469, 20.667], [0.856, 1.576, 20.711], [7.725, 2.72, 24.797], [7.87, 5.591, 16.806], [5.974, 3.041, 22.982], [3.078, 1.475, 18.673], [7.725, 7.97, 24.798], [4.224, 7.967, 24.796], [7.723, 4.158, 23.272], [7.261, 7.651, 13.507], [9.455, 5.686, 20.655], [5.95, 0.497, 20.688], [7.724, 9.696, 21.11], [2.474, 3.038, 22.977], [4.222, 2.717, 24.796], [7.665, 2.99, 19.532], [7.719, 0.279, 24.746], [9.462, 0.319, 22.786], [5.943, 1.935, 19.132], [4.159, 6.913, 20.593], [0.727, 2.717, 24.795], [2.47, 0.314, 22.785], [7.791, 8.428, 19.46], [7.693, 6.922, 20.903], [2.378, 9.253, 19.366], [5.757, 5.988, 17.163], [5.78, 7.118, 15.57], [6.013, 9.56, 19.242], [2.687, 6.033, 15.297], [0.725, 9.405, 23.269], [9.473, 8.293, 22.982], [5.969, 0.318, 22.786], [0.721, 0.276, 24.739], [4.224, 4.156, 23.269], [2.471, 5.564, 22.784], [5.899, 4.503, 19.09], [9.561, 7.178, 19.259], [5.974, 6.819, 24.371], [5.968, 5.567, 22.784], [5.959, 5.837, 20.653], [4.13, 1.72, 20.946], [4.258, 9.652, 21.083], [4.225, 0.276, 24.742], [3.773, 8.803, 14.848], [5.975, 8.292, 22.982], [4.239, 4.404, 21.151], [9.462, 5.568, 22.785], [4.279, 3.147, 19.513], [9.54, 0.716, 20.634], [9.474, 3.043, 22.982], [2.474, 1.569, 24.369], [4.349, 8.35, 19.122], [4.224, 5.525, 24.74], [6.177, 7.101, 18.914], [1.733, 6.769, 18.983], [0.676, 4.573, 21.106], [9.665, 7.838, 15.186], [4.193, 1.825, 15.908], [2.812, 4.491, 19.008], [5.315, 8.425, 14.24], [10.189, 2.496, 15.059], [4.978, 4.293, 16.417], [0.704, 7.133, 21.05], [1.76, 0.327, 16.418], [9.634, 9.594, 19.356], [8.028, 8.579, 17.414], [7.43, 4.875, 12.122], [0.183, 5.498, 17.042], [2.433, 3.659, 16.602], [0.577, 8.511, 17.626], [3.283, 0.66, 17.031], [7.488, 2.608, 11.154], [9.582, 8.89, 16.522], [5.633, 2.858, 10.517], [0.645, 8.334, 19.583], [4.128, 9.672, 17.384], [7.572, 5.338, 14.624], [3.964, 6.807, 17.711], [9.558, 0.002, 15.948], [0.75, 9.612, 21.138]]}, "structure_after_r2SCAN": {"cell_angstrom": [10.5, 10.5, 30.0], "elements": "Si O O O O O O Si O Si O O Si O Si Si O O O O O O O Si O Si Si Si O Si O O Si O Si O O O Si Si O O O O O O Si Si O O O O O O Si Si O O O O O Si Si O O O O Si O Si O Si O Hf Hf O Hf Hf Hf O O Hf Hf O O Hf Hf O Hf O O O O O O O Hf O Hf Hf O O O Hf O O O O O O Hf O O Hf O O O Hf O O O Hf O O O Hf O Hf O O O O O O O Hf Hf O Hf Hf O O O O O O O Mo Hg O O O O O Hg O O O Mo O Mo Hg Mo O Hg O O O", "tags": "000101010101000101100110101010011100000101101001111000110010110010111110122221212221221211212122211112212211221111111222222112211121212112212111111111111111111111111111", "positions_angstrom": [[4.192, 7.309, 6.324], [10.113, 2.678, 7.0], [5.676, 0.878, 5.202], [2.723, 7.382, 10.538], [7.445, 2.252, 6.708], [4.52, 7.903, 12.485], [2.158, 2.069, 6.478], [7.158, 9.208, 10.049], [2.629, 6.923, 6.096], [3.492, 3.079, 15.591], [1.363, 6.406, 8.425], [0.335, 8.202, 10.326], [7.486, 5.762, 8.658], [6.693, 7.176, 8.545], [5.198, 10.013, 6.021], [8.369, 1.346, 10.487], [8.448, 8.192, 6.458], [7.513, 5.087, 10.074], [9.406, 8.847, 12.514], [10.499, 6.681, 6.057], [5.989, 3.708, 5.334], [3.815, 3.278, 10.033], [6.156, 9.538, 14.355], [3.377, 1.341, 7.274], [1.18, 10.131, 12.002], [1.363, 6.176, 6.797], [0.708, 1.193, 12.018], [5.959, 2.256, 6.084], [8.727, 4.199, 18.77], [1.162, 3.162, 7.16], [6.44, 9.789, 7.042], [9.338, 6.212, 12.449], [1.29, 6.93, 9.928], [9.741, 1.239, 11.288], [8.837, 1.728, 7.305], [5.156, 6.067, 5.965], [8.263, 9.516, 8.86], [6.666, 4.734, 7.704], [5.213, 7.354, 9.162], [0.504, 6.038, 12.384], [4.788, 8.552, 5.418], [3.351, 5.598, 12.504], [4.896, 6.304, 10.35], [4.737, 2.256, 7.184], [7.298, 0.162, 10.793], [1.644, 3.34, 8.716], [6.424, 5.077, 6.11], [9.006, 4.393, 17.16], [8.816, 2.981, 16.402], [3.323, 3.506, 14.022], [1.001, 4.842, 13.312], [8.926, 6.031, 7.975], [8.643, 1.626, 8.912], [3.774, 10.405, 6.69], [2.589, 4.948, 13.811], [8.34, 7.642, 12.342], [4.245, 7.67, 7.922], [7.83, 5.786, 5.61], [5.578, 8.869, 9.808], [1.404, 4.589, 6.474], [1.085, 7.506, 12.729], [0.407, 8.751, 11.889], [8.938, 6.659, 6.464], [8.978, 0.225, 6.692], [0.693, 1.776, 13.484], [2.813, 1.052, 8.772], [0.773, 5.668, 10.83], [2.514, 2.385, 9.713], [1.729, 1.995, 11.052], [3.857, 6.79, 11.54], [7.737, 7.956, 10.895], [8.029, 9.513, 7.25], [7.348, 1.374, 20.952], [9.155, 1.211, 24.219], [3.908, 9.045, 23.118], [0.409, 7.606, 24.642], [5.656, 1.21, 24.22], [1.889, 5.274, 17.083], [9.155, 6.461, 24.218], [8.775, 1.403, 18.891], [2.157, 7.928, 22.826], [7.405, 9.048, 23.121], [2.157, 6.457, 24.215], [7.412, 4.049, 20.95], [0.403, 5.165, 24.585], [0.406, 3.794, 23.116], [2.068, 5.285, 20.471], [7.401, 5.167, 24.592], [2.131, 0.121, 20.522], [0.547, 1.224, 20.54], [7.408, 2.36, 24.645], [7.606, 5.236, 16.722], [5.657, 2.68, 22.83], [2.761, 1.149, 18.446], [7.408, 7.609, 24.646], [3.906, 7.606, 24.644], [7.405, 3.797, 23.119], [7.12, 7.134, 13.217], [9.147, 5.333, 20.523], [5.649, 0.156, 20.544], [7.446, 9.351, 20.949], [2.157, 2.678, 22.824], [3.904, 2.356, 24.644], [7.369, 2.615, 19.384], [7.402, -0.082, 24.594], [9.144, -0.042, 22.634], [5.644, 1.598, 18.98], [3.846, 6.534, 20.449], [0.409, 2.356, 24.643], [2.152, -0.047, 22.633], [7.493, 8.07, 19.327], [7.381, 6.574, 20.766], [2.042, 8.894, 19.234], [5.399, 5.643, 17.117], [5.402, 6.932, 15.485], [5.727, 9.229, 19.107], [2.541, 5.776, 15.175], [0.407, 9.044, 23.117], [9.155, 7.932, 22.83], [5.652, -0.043, 22.634], [0.403, -0.085, 24.587], [3.906, 3.795, 23.117], [2.153, 5.203, 22.632], [5.578, 4.191, 18.9], [9.254, 6.812, 19.119], [5.657, 6.458, 24.218], [5.65, 5.206, 22.632], [5.656, 5.479, 20.522], [3.81, 1.343, 20.758], [3.952, 9.279, 20.913], [3.907, -0.085, 24.589], [3.555, 9.097, 14.818], [5.658, 7.931, 22.83], [3.923, 4.026, 20.977], [9.144, 5.207, 22.633], [3.971, 2.785, 19.341], [9.225, 0.336, 20.489], [9.156, 2.682, 22.83], [2.157, 1.208, 24.217], [4.042, 8.052, 19.065], [3.906, 5.164, 24.588], [5.865, 6.773, 18.79], [1.413, 6.391, 18.852], [0.362, 4.216, 20.937], [9.356, 7.656, 15.002], [3.922, 1.492, 15.746], [2.51, 4.125, 18.804], [4.979, 8.324, 14.29], [10.082, 2.212, 15.077], [4.639, 3.966, 16.318], [0.396, 6.783, 20.933], [1.475, -0.018, 16.244], [9.353, 9.228, 19.163], [7.75, 8.237, 17.244], [8.326, 4.413, 11.943], [-0.11, 5.135, 16.837], [2.09, 3.336, 16.332], [0.308, 8.132, 17.442], [3.008, 0.285, 16.847], [7.559, 2.609, 11.237], [9.328, 8.637, 16.452], [5.684, 3.009, 10.501], [0.333, 7.965, 19.484], [3.828, 9.308, 17.317], [7.696, 6.009, 14.844], [3.644, 6.445, 17.6], [9.329, -0.218, 15.967], [0.41, 9.26, 20.993]]}, "run_times": ["melt and quench of 2 cells with the learned potential PET-MAD, 64 runs (168 atoms): 3,523 to 6,731 s each on 4 vCPUs (AMD EPYC, Intel Xeon).", "r²SCAN relaxation, 121 runs (168 atoms): 166 to 1,417 s each on 16 vCPUs (AMD EPYC, Intel Xeon).", "HSE06 single point, 3 runs (168 atoms): 482 to 1,076 s each on 16 vCPUs (AMD EPYC, Intel Xeon)."]}